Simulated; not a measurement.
{"material": "amorphous Si₈₄Ba₆Al₅B₅ oxynitride with 41% N", "nominal_atomic_percent": {"Al": 1.95, "B": 1.95, "Ba": 2.34, "N": 25.04, "O": 36.03, "Si": 32.7}, "how_its_cells_were_made": "The learned potential PET-MAD-S 1.6 cooled 6 melts of about 102 atoms (starting temperature 4000 to 4300 K) at 110 to 120 K/ps, with its pressure corrected to DFT's, to 45% of their starting temperature, and then to 300 K in a few ps. VASP, in r²SCAN+rVV10 without spin, then relaxed each glass's atoms and volume at 0 K. Springs kept the hot anions from pairing. So fast a quench leaves more disorder than a real glass has, and the composition may really crystallise or unmix.", "caution": "Some of these results are doubtful; see the notes after them.", "cell": "Number 4 of 6. One cell's values scatter about the glass's.", "atoms_in_the_cell": {"Al": 2, "B": 2, "Ba": 2, "N": 26, "O": 37, "Si": 34}, "structure": {"method": "A learned potential's quench, last relaxed in r²SCAN+rVV10 by our DFT code.", "cubic_cell_side_angstrom": 10.787, "positions_angstrom": {"Al": [[5.39, 10.25, 4.3], [9.36, 6.78, 0.7]], "B": [[0.37, 6.92, 8.89], [3.02, 3.15, 8.38]], "Ba": [[5.65, 7.92, 7.07], [6.27, 3.63, 9.78]], "N": [[1.34, 0.74, 1.61], [5.96, 10.46, 8.4], [3.61, 4.24, 8.76], [10.76, 9.4, 2.43], [6.24, 0.43, 2.98], [9.9, 7.01, 9.63], [8.46, 10.01, 3.89], [3.87, 7.53, 1.69], [1.63, 6.53, 5.88], [1.18, 8.11, 8.38], [7.68, 6.14, 10.75], [6.27, 6.39, 2.48], [0.24, 3.19, 1.88], [7.88, 1.48, 7.3], [1.32, 4.84, 3.87], [10.23, 5.42, 1.48], [3.96, 6.04, 4.08], [10.54, 1.47, 8.15], [1.85, 10.1, 4.13], [7.23, 0.1, 0.2], [7.99, 7.89, 5.85], [9.82, 5.72, 6.36], [2.53, 6.53, 10.25], [1.0, 5.64, 8.32], [8.99, 2.66, 10.74], [10.19, 7.92, 4.28]], "O": [[0.79, 2.67, 10.1], [4.49, 3.7, 2.58], [3.51, 8.97, 9.93], [1.89, 7.53, 3.41], [8.45, 5.81, 4.12], [8.73, 10.49, 8.94], [9.39, 10.27, 6.41], [3.48, 3.61, 4.99], [1.62, 0.22, 6.57], [2.55, 2.03, 8.01], [8.65, 7.99, 1.78], [5.27, 1.85, 0.91], [3.53, 1.25, 2.91], [9.47, 3.92, 8.45], [1.79, 10.68, 9.17], [1.08, 9.06, 0.17], [5.79, 1.95, 6.3], [8.64, 1.34, 2.17], [4.68, 10.11, 1.13], [5.15, 8.55, 3.98], [4.13, 0.02, 5.38], [5.81, 8.02, 0.12], [7.71, 5.91, 8.1], [7.46, 8.36, 9.09], [7.69, 3.99, 6.44], [2.37, 5.17, 1.66], [2.97, 8.78, 6.36], [1.46, 2.03, 4.21], [9.97, 0.11, 0.27], [1.14, 3.8, 6.26], [7.94, 1.94, 4.59], [4.95, 5.5, 0.36], [2.82, 2.73, 0.81], [7.99, 4.09, 2.19], [6.17, 4.42, 4.28], [6.69, 10.28, 5.76], [3.46, 6.68, 7.76]], "Si": [[7.83, 0.76, 3.45], [8.24, 6.93, 9.32], [7.24, 10.0, 9.41], [1.91, 9.1, 9.59], [8.72, 4.87, 7.33], [9.3, 8.79, 3.0], [3.36, 6.11, 0.78], [10.12, 2.7, 9.34], [1.97, 0.8, 3.22], [1.83, 3.49, 4.8], [8.26, 9.48, 5.51], [4.02, 2.37, 1.84], [0.88, 4.79, 2.19], [8.68, 1.02, 0.57], [7.26, 5.18, 3.25], [4.54, 4.42, 4.03], [0.85, 8.73, 3.68], [9.15, 6.86, 5.19], [7.36, 2.47, 6.01], [2.68, 5.67, 8.88], [6.23, 6.55, 0.75], [2.22, 7.55, 7.11], [9.46, 3.84, 1.39], [6.38, 0.58, 7.1], [2.67, 10.22, 5.63], [5.9, 0.35, 1.31], [4.83, 7.22, 3.11], [9.21, 0.51, 7.64], [0.41, 10.22, 1.07], [2.24, 6.24, 4.31], [0.67, 5.34, 6.67], [1.25, 2.29, 0.86], [4.36, 8.67, 0.5], [1.36, 0.89, 8.0]]}}, "density": {"method": "The volume that VASP's r²SCAN+rVV10 gave after the learned potential's quench.", "known_error": "It was 4% from the measured density (root mean square) in 45 oxide glasses and dense films.", "g_per_cm3": 2.99}, "thermal_conductivity": {"method": "Calculated by the harmonic theory of Allen and Feldman, in r²SCAN+rVV10 without spin, by our plane-wave PAW DFT code. That relaxed the cell's atoms again at its volume, to 0.003 eV/Å, and found its force constants by perturbation theory, at 500 eV and Γ. They were interpolated to 4×4×4 wavevectors, with the long-ranged forces of the Born charges. A mode's diffusivity sums its couplings to the others by the heat flux, and we gave that sum's delta function a Gaussian's standard deviation of 1.6 meV, which is four spacings of the lower half of the modes. The modes have Bose–Einstein statistics, and the structure is frozen at every temperature. Anharmonicity, the long free paths of sound waves, any electrons' heat and a film's interfaces are left out.", "known_error": "It usually reads low, and it failed its check on films. For about 55 bulk oxide glasses at room temperature, it gave a median 0.8 of the measured value, and 0.65 to 1.1 for eight in ten. About a quarter of those were measured as diffusivities, which we multiplied by our own heat capacities. For 19 oxide and nitride films the median was 0.8 too, but that range was 0.5 to 1.6, and it predicted the changes between one laboratory's films no better than assuming none. In–Zn and In–Ga–Zn oxides read 0.45 to 0.75, and no oxide of Hf or Zr could be checked. Other temperatures are nearly unchecked, and the cold values can be much lower still, as Si₃N₄'s was at 100 K.", "at_300_k_w_per_m_k": 1.03, "along_x_y_and_z_at_300_k_w_per_m_k": [0.954, 1.08, 1.06], "by_temperature_w_per_m_k": {"100 K": 0.411, "150 K": 0.637, "200 K": 0.807, "250 K": 0.934, "300 K": 1.03, "400 K": 1.16, "500 K": 1.25, "600 K": 1.3}}, "dielectric_response": {"method": "Perturbation theory in r²SCAN+rVV10 by our DFT code, on a shifted 2×2×2 mesh, with the ions' part from the harmonic modes at Γ. One soft mode can dominate that part in a cell.", "known_error": "These weren't themselves checked against measurements. In 356 oxide cells both constants were a median 2% above those of a method in VASP, whose static constant erred by about 25% against measured oxides. That one was 1.6 to 1.8 times too high for five of nine films with much La or Zr, and only 0.4 to 0.6 of the four highest measured constants, those of Nb₂O₅, SrTa₂O₆, LaLuO₃ and a bismuth borate.", "electronic_dielectric_constant": 3.06, "static_dielectric_constant": 6.84, "mean_born_charges_e": {"Al": 2.79, "B": 2.04, "Ba": 2.73, "N": -2.16, "O": -1.87, "Si": 3.23}}, "notes_on_the_results": {"caution": ["In this cell, as last relaxed in r²SCAN+rVV10 by our DFT code, boron has only two neighbours within 2 Å at 1 of 2 sites. The learned potential's fast quench often leaves such atoms, which a real glass needn't have. In r²SCAN+rVV10, cells with them typically have a harmonic mode at 1,800 to 2,100 cm⁻¹, which cells without them lack."]}, "run_times": ["r²SCAN+rVV10 relaxation, perturbation theory with a field and Allen–Feldman sums in our DFT code (103 atoms): 436 s on 16 vCPUs (AMD EPYC)."]}